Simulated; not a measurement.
{"formula": "CrMnAs", "space_group": "P-62m", "property": "relaxed structure and formation energy", "method": {"name": "r²SCAN", "program": "dft", "known_error": "On magnetic metals in our tests, it missed measured formation enthalpies by 0.08 eV per atom and volumes by 2% on average. Its competing phases and elements may have used any of our builds. Put on one zero, their energies agreed within 0.13 meV per atom in nine of ten, but about one magnetic run in fifty ended in another state."}, "notes": ["A learned potential took the relaxation's first steps, and DFT finished it. No distortion of lower symmetry was looked for, except any that an order of spins or orbitals brings, so the crystal may be unstable against one.", "The hull is built from a list of measured and predicted phases of these elements, in the same method. Most of those were relaxed by a learned potential and then loosely by DFT, which in a few left the potential's cell as it was.", "In our tests the cohesive energies of 22 transition metals missed by 0.4 eV per atom on average, and a compound carries its elements' errors in proportion.", "The states at the Fermi level are averaged over about 0.1 eV.", "A label such as As1 counts that element's sites, in the structure's order.", "r²SCAN puts the magnetic metals Cr, Fe and Co too low in energy beside many of their compounds, so one that has been made can seem unstable, most of all where that element is among its competing phases. In our tests, the formation energies of CoSb, Co₂P, Zr₂Co, HfCo₂, FeGe, FeSi and Cr₃Si lay about 0.1 to 0.2 eV per atom above measured ones, but those of Pt's alloys with Cr or Fe (CrPt₃, FePt, FePt₃ and Fe₃Pt) lay about as far below.", "r²SCAN can give a metal moments that are too large, or that the real one lacks, and can choose the wrong order.", "r²SCAN's large moments on Cr or Mn made several metals' volumes over 5% too large in our tests."], "values": {"formation_energy_eV_per_atom": -0.295, "energy_above_hull_meV_per_atom": 34, "cohesive_energy_eV_per_atom": 3.49, "band_gap_eV": 0.0, "states_at_fermi_level_per_eV_per_atom": 0.22, "unenhanced_sommerfeld_coefficient_mJ_per_K2_per_mol_of_atoms": 0.52, "density_g_per_cm3": 6.37, "volume_Å3_per_atom": 15.81, "magnetic_order": "ferrimagnetic", "kind_of_order_is_decided_in_this_method": true, "net_moment_μB_per_formula_unit": 0.05, "dimensions_of_bonding": 3, "is_polar": false, "nearest_neighbours_Å": {"Mn–As": 2.47, "Cr–As": 2.59}, "neighbours": {"Cr": "5 As (1 at 2.59 and 4 at 2.77 Å) and 6 Mn at 2.97 Å", "Mn": "4 As (2 at 2.47 and 2 at 2.55 Å), 2 Mn at 2.95 Å and 6 Cr at 2.97 Å [MnAs₄ tetrahedron, angles 96 to 115°]", "As1": "6 Mn at 2.55 Å and 3 Cr at 2.59 Å [AsMn₆Cr₃ tricapped trigonal prism]", "As2": "3 Mn at 2.47 Å and 6 Cr at 2.77 Å"}, "shortest_distances_of_other_pairs_Å": {"Cr–Cr": 3.5}, "lowest_mixture_of_other_formulas": [{"formula": "Mn3As2", "space_group": "Ibam", "share_of_atoms": 0.556, "formation_energy_eV_per_atom": -0.43, "structure_is_from": "our own calculations"}, {"formula": "CrAs", "space_group": "P6_3/mmc", "share_of_atoms": 0.222, "formation_energy_eV_per_atom": -0.404, "structure_is_from": "the Materials Project"}, {"formula": "Cr", "share_of_atoms": 0.222}], "energy_above_that_mixture_meV_per_atom": 34}, "structure": {"cell": {"a": 6.574, "c": 3.801}, "sites": [["Cr", "3f", 0.394, 0, 0], ["Mn", "3g", 0.7412, 0, 0.5], ["As", "1a", 0, 0, 0], ["As", "2d", "1/3", "2/3", 0.5]], "relaxed_in": "r²SCAN", "before_relaxation": {"source": "a guess, made by putting other elements into another crystal's structure, and relaxing or resizing it with learned potentials", "space_group": "P-62m", "cell": {"a": 6.541, "c": 3.769}, "sites": [["Cr", "3f", 0.4032, 0, 0], ["Mn", "3g", 0.7482, 0, 0.5], ["As", "1a", 0, 0, 0], ["As", "2d", "1/3", "2/3", 0.5]]}}, "notes_on_the_results": {"notes": ["Through its 5 As, Cr shares edges with 6 Cr and 6 Mn, and corners with 10 Cr (Cr–As–Cr 120 to 137°) and 6 Mn. Through its 4 As, Mn shares edges with 6 Cr and 2 Mn, and corners with 6 Cr and 10 Mn (Mn–As–Mn 96 to 141°).", "The formation energy is relative to antiferromagnetic bcc Cr, antiferromagnetic δ-Mn (lower in r²SCAN than its usual form) and black As (not its usual form).", "Another structure of this formula, one from the Materials Project in space group P4/nmm, lies 6 meV per atom below the crystal. That structure has a formation energy of −0.301 eV per atom and 15.6 Å³ per atom, and is listed with 6 atoms in its primitive cell. On its own mesh of k-points, that structure's gap is zero in r²SCAN (a full calculation may find another magnetic order, and a gap that differs by about 1 eV).", "The relaxed crystal is itself among the listed phases, one built by analogy with a form of CrNiAs.", "Its electrons could fill whole bands, but these overlap the next by at least 1.09 eV."]}, "run_times": {"relaxation_and_ground_state": ["The learned potential PET-OMat, first guess at the structure, which DFT may not use (9 atoms): 13 s on 4 vCPUs (AMD EPYC).", "r²SCAN single point, 18 runs (9 atoms, spin-polarised): from 7 s (112 k-points) to 53 s (896 k-points) on 4 vCPUs, summing to 8.5 min.", "r²SCAN single point, 8 runs (spin-polarised, light settings): from 6 s (18 atoms, 180 k-points) to 36 s (18 atoms, 198 k-points) on 16 vCPUs, summing to 2.6 min.", "r²SCAN relaxation, 5 runs (9 atoms, spin-polarised): from 10 s (396 k-points, 6 steps) to 38 s (396 k-points, 7 steps) on 16 vCPUs, summing to 2.0 min.", "r²SCAN single point with band energies (9 atoms, 832 k-points, bands at 144 k-points, spin-polarised): 22 s on 16 vCPUs (Intel Xeon).", "Together these used 1.9 vCPU-hours."]}}